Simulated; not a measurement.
{"material": "amorphous Sb₁₆Ge₉Te₇₅", "family": "selector and phase-change alloys", "design": {"base": "Te", "second": "Ge", "second_percent": 9, "third": "Sb", "third_percent": 16, "fourth": null, "fourth_percent": 0}, "nominal_atomic_percent": {"Ge": 9.0, "Sb": 16.0, "Te": 75.0}, "method": "One cell of this glass, which learned potentials quenched from the melt and DFT then relaxed. One cell's values scatter about the glass's. The melts were cooled under a load, which was chosen to bring six trial glasses near their measured densities. So fast a quench leaves more disorder than a real glass has, and the composition may really crystallise or unmix. VASP then calculated the cells in r²SCAN+rVV10 at one k-point, without spin. A cell counts as relaxed if no force is over 0.15 eV/Å. A learned potential proposes how the ions follow a strain or a field, and directions in which it slides are pinned. That can leave one cell's modulus a fifth too high. The moduli are Voigt's averages, an upper bound. Neighbours are counted within 0.4 Å of the sum of their covalent radii but not across four-membered rings, and their means are over the atoms. The mean bond length averages each kind of bond's median. The formation energy is from the elements' crystals and molecules, whose runs had their own cutoff and k-meshes, with no correction. The electrons' responses are plain r²SCAN's. The spectrum is of independent electrons on a finer mesh, with the empty bands raised by HSE06's shift. Tauc's line is fitted where α is 100,000 to 400,000 per cm. The index is at 1550 nm, from that spectrum alone. The index leaves out the defects' absorption, below the Tauc gap or under 0.25 eV in r²SCAN. A nearly gapless cell's index can be a fifth from the others'.", "check_against_measurements": {"summary": "Against measurements on chalcogenide films and glasses, this method's mean error, and its root-mean-square error in a change, were: density 3% low and 4% (32 cases, and 1 with no value); Young's modulus 14% low and 20% (32 cases); index 7% high and 11% (18 cases); dielectric constant κ 4% high and 24% (8 cases, and 2 with no value); Tauc gap 22% low and 29% (27 cases). Over amorphous materials of all sorts, they were 1% high and 2% for 50 bond lengths, and 1% high and 13% for 53 coordination numbers. Between like materials the Tauc gap did no better than predicting no change. There were too few cases to judge dielectric constant κ. No formation energy or thermal conductivity was compared.", "properties": {"density": {"bar": "met", "least_change_taken_as_resolved": "10%"}, "Young's modulus": {"bar": "missed, with an error in a change of 20%, against a bar of 13% and 44% for predicting no change", "least_change_taken_as_resolved": "22%"}, "refractive index": {"bar": "missed, with an error in a change of 11%, against a bar of 3.5% and 22% for predicting no change", "least_change_taken_as_resolved": "13%"}, "mean bond length": {"bar": "missed, with an error in a change of 2.7% among films, against a bar of 2% and 22% for predicting no change", "least_change_taken_as_resolved": "4%"}, "mean coordination number": {"bar": "missed, with an error in a change of 13% (15% among films), against a bar of 10% and 69% for predicting no change", "least_change_taken_as_resolved": "17%"}}, "failed": {"Tauc gap, between like materials": "an error in a change of 29%, against a bar of 9% and 24% for predicting no change"}}, "atoms_in_the_cell": {"Ge": 9, "Sb": 16, "Te": 75}, "density_g_per_cm3": 5.782, "youngs_modulus_gpa": 22.468, "mean_coordination": 2.58, "mean_bond_length_angstrom": 2.834, "formation_energy_ev_per_atom": 0.042, "bulk_modulus_gpa": 14.83, "shear_modulus_gpa": 9.005, "failures": [], "structure_from_the_learned_potential": {"cubic_cell_side_angstrom": 15.005, "positions_angstrom": {"Ge": [[4.588, 9.999, 14.41], [11.37, 7.588, 13.734], [9.869, 1.725, 7.749], [7.88, 13.172, 7.756], [11.906, 6.892, 10.118], [12.19, 9.424, 1.889], [4.207, 13.228, 8.194], [3.257, 1.662, 8.492], [11.584, 11.112, 12.526]], "Sb": [[8.384, 3.264, 4.888], [5.717, 6.114, 12.682], [11.824, 0.293, 11.741], [1.417, 12.725, 4.209], [12.594, 13.574, 0.644], [4.935, 3.836, 1.337], [6.234, 12.397, 4.604], [12.719, 3.011, 14.648], [8.296, 9.189, 12.258], [14.849, 6.729, 3.827], [9.17, 1.07, 0.01], [0.41, 13.761, 8.913], [4.645, 13.522, 0.888], [3.298, 6.471, 9.271], [3.489, 13.938, 11.991], [0.004, 1.767, 5.769]], "Te": [[9.538, 6.598, 12.15], [7.245, 4.157, 14.674], [11.372, 4.562, 8.861], [1.82, 13.289, 14.996], [6.522, 1.712, 12.963], [6.37, 11.949, 9.568], [5.476, 6.356, 2.799], [3.834, 2.986, 5.42], [6.21, 2.124, 3.441], [13.943, 10.328, 14.702], [14.3, 7.059, 8.529], [4.583, 4.14, 10.335], [6.418, 8.083, 14.603], [4.22, 1.274, 14.562], [2.591, 11.996, 10.164], [13.381, 4.662, 12.326], [7.457, 14.103, 2.368], [5.881, 5.879, 5.831], [12.662, 13.046, 5.038], [4.558, 10.738, 1.941], [6.16, 14.62, 6.399], [14.967, 11.058, 7.401], [0.002, 6.66, 14.936], [3.724, 14.245, 3.568], [13.192, 2.808, 10.19], [13.278, 0.555, 7.602], [13.216, 8.767, 12.287], [12.395, 6.403, 0.854], [0.961, 11.239, 1.742], [7.242, 8.364, 5.925], [10.3, 13.576, 13.821], [0.528, 3.876, 0.505], [14.41, 14.619, 3.4], [1.724, 3.641, 7.351], [9.863, 8.295, 3.713], [0.806, 9.252, 9.385], [8.701, 11.526, 5.954], [12.838, 5.748, 5.529], [13.448, 12.788, 11.105], [9.766, 0.851, 5.224], [10.243, 2.659, 12.957], [11.267, 11.993, 2.812], [2.441, 3.559, 12.277], [2.092, 3.584, 3.167], [5.637, 12.034, 13.159], [2.936, 7.273, 2.008], [3.879, 11.271, 6.324], [5.511, 9.464, 7.906], [4.24, 8.372, 11.332], [12.363, 11.072, 8.738], [1.779, 7.038, 5.873], [3.371, 5.511, 14.183], [3.022, 8.91, 4.278], [5.872, 14.762, 10.62], [11.471, 0.91, 1.803], [12.939, 3.299, 4.325], [0.934, 5.654, 10.594], [11.812, 9.042, 6.632], [7.38, 9.777, 2.751], [9.662, 14.445, 9.111], [10.099, 3.962, 2.551], [9.842, 10.9, 10.467], [14.088, 9.432, 3.87], [10.101, 7.574, 8.209], [1.61, 1.013, 10.571], [1.63, 1.154, 1.65], [8.248, 11.794, 1.017], [7.184, 2.367, 7.668], [2.198, 14.684, 6.796], [8.973, 6.354, 1.803], [10.086, 9.653, 14.634], [6.95, 7.799, 9.97], [2.337, 9.239, 13.401], [7.043, 5.005, 8.524], [13.997, 0.729, 13.496]]}}, "structure_relaxed_by_dft": {"cubic_cell_side_angstrom": 15.176, "positions_angstrom": {"Ge": [[4.694, 10.078, 14.632], [11.384, 7.631, 13.671], [9.441, 2.03, 8.047], [8.055, 13.528, 7.973], [12.202, 6.819, 10.112], [11.886, 9.698, 2.057], [4.399, 13.359, 8.297], [3.477, 1.445, 8.735], [12.135, 11.006, 12.401]], "Sb": [[8.518, 3.694, 4.796], [5.442, 6.237, 12.714], [11.813, 0.539, 12.067], [1.506, 12.796, 4.098], [12.582, 13.755, 0.812], [5.065, 3.779, 1.263], [6.479, 12.565, 4.892], [12.97, 2.982, 14.988], [8.262, 9.315, 12.4], [14.554, 6.736, 3.852], [9.345, 1.054, 0.379], [0.6, 13.896, 8.926], [4.82, 13.633, 0.922], [3.246, 5.633, 9.014], [3.662, 13.98, 12.148], [0.003, 1.748, 5.692]], "Te": [[9.486, 6.729, 12.053], [7.338, 4.158, 14.672], [10.811, 3.981, 9.302], [1.977, 13.537, 15.028], [6.873, 1.67, 13.323], [6.712, 12.278, 9.899], [5.584, 6.584, 2.715], [4.205, 2.904, 5.348], [6.524, 2.184, 3.369], [13.58, 11.334, 14.604], [14.597, 7.072, 8.606], [4.462, 3.763, 10.774], [6.323, 8.02, 14.796], [4.401, 1.316, 14.856], [2.8, 12.064, 10.249], [13.588, 4.535, 12.457], [7.618, 14.249, 2.459], [5.583, 6.05, 5.468], [12.96, 13.232, 5.072], [4.588, 10.871, 1.969], [6.368, 14.942, 6.544], [15.053, 11.154, 7.448], [14.997, 6.54, 14.753], [3.832, 14.326, 3.585], [13.193, 2.553, 10.377], [13.597, 0.422, 7.558], [13.287, 8.576, 12.023], [12.429, 6.509, 0.655], [0.888, 11.585, 1.532], [7.056, 8.428, 6.047], [10.279, 13.808, 14.286], [0.542, 3.795, 0.6], [14.71, 14.818, 3.464], [2.115, 3.495, 7.432], [9.921, 8.443, 3.747], [0.892, 9.422, 9.372], [8.864, 11.718, 6.316], [12.592, 6.007, 5.725], [13.522, 12.761, 10.928], [10.095, 1.512, 5.583], [10.351, 2.684, 13.326], [11.179, 12.248, 3.041], [2.277, 3.487, 12.598], [2.393, 3.534, 3.299], [5.823, 12.034, 13.351], [2.927, 7.354, 1.994], [4.153, 11.298, 6.541], [5.53, 9.325, 8.13], [3.926, 8.375, 11.408], [12.52, 11.431, 8.625], [1.456, 7.13, 5.787], [3.234, 5.482, 14.394], [2.752, 8.986, 4.215], [6.159, 14.895, 10.894], [11.612, 1.206, 2.116], [13.373, 3.496, 4.4], [0.844, 5.438, 10.63], [12.017, 8.988, 6.285], [7.373, 9.962, 2.9], [9.83, 14.95, 9.304], [10.198, 4.184, 2.546], [9.831, 11.403, 11.093], [13.989, 9.561, 3.751], [10.445, 8.143, 8.484], [1.709, 0.821, 10.744], [1.799, 1.23, 1.627], [8.503, 11.891, 1.176], [7.045, 3.088, 8.082], [2.385, 14.754, 6.874], [9.108, 6.595, 1.693], [10.032, 9.671, 14.615], [6.986, 6.988, 9.888], [2.445, 9.345, 13.525], [8.589, 5.642, 8.021], [14.055, 0.585, 13.863]]}}, "run_times": ["melt and quench on a learned NEP in LAMMPS, and an anneal on PET-MAD-S 1.6, 6 runs (100 atoms): 886 to 1,050 s each on 4 vCPUs (AMD EPYC).", "r²SCAN+rVV10 relaxation in VASP, 6 runs (100 atoms): 1,236 to 3,008 s each on 16 vCPUs (AMD EPYC, Intel Xeon).", "r²SCAN response to a field in VASP, 2 runs (100 atoms): 3,887 to 13,512 s each on 16 vCPUs (AMD EPYC, Intel Xeon).", "r²SCAN+rVV10 elastic constants in VASP, 6 runs (100 atoms): 1,078 to 2,183 s each on 16 vCPUs (AMD EPYC, Intel Xeon).", "HSE06 levels in VASP, 4 runs (100 atoms): 232 to 308 s each on 16 vCPUs (AMD EPYC, Intel Xeon).", "r²SCAN optical spectrum in VASP, 4 runs (100 atoms): 403 to 900 s each on 16 vCPUs (AMD EPYC, Intel Xeon).", "r²SCAN response to a field in VASP, with no result, 2 runs: 139 to 146 s each on 16 vCPUs (AMD EPYC).", "r²SCAN+rVV10 force constants in VASP (100 atoms): 1,246 s on 16 vCPUs (AMD EPYC)."]}